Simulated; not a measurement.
{"formula": "HfZr3Pt2", "space_group": "P4mm", "property": "relaxed structure and formation energy", "method": {"name": "r²SCAN", "program": "our DFT code", "known_error": "On alloys and other crystals with few anions or none in our tests, it missed measured formation enthalpies by 0.05 eV per atom and volumes by 1.5% on average. Its competing phases and elements may have used any of our builds. Put on one zero, their energies agreed within 0.13 meV per atom in nine of ten, but about one magnetic run in fifty ended in another state."}, "notes": ["A learned potential took the relaxation's first steps, and DFT finished it. No distortion of lower symmetry was looked for, except any that an order of spins or orbitals brings, so the crystal may be unstable against one.", "The values with spin–orbit coupling rest on a further run, with no atom moved. All the others leave it out. In our tests on six compounds, our DFT code and VASP differed by 0.01 eV per atom on average in the coupling's effect on the formation energy.", "The hull is built from a list of measured and predicted phases of these elements, in the same method. Most of those were relaxed by a learned potential and then loosely by DFT, which in a few left the potential's cell as it was.", "In our tests the cohesive energies of 22 transition metals missed by 0.4 eV per atom on average, and a compound carries its elements' errors in proportion.", "The states at the Fermi level are averaged over about 0.1 eV.", "A label such as Zr1 counts that element's sites, in the structure's order.", "The formation energy is relative to hcp Hf, ω-Zr (lower in r²SCAN than its usual form) and fcc Pt.", "Our list of phases has no other structure of this formula, so none was compared."], "structure": {"cell": {"a": 3.355, "c": 10.535}, "sites": [["Hf", "1a", 0, 0, 0], ["Zr", "1a", 0, 0, 0.3104], ["Zr", "1b", 0.5, 0.5, 0.4998], ["Zr", "1b", 0.5, 0.5, 0.8138], ["Pt", "1a", 0, 0, 0.6549], ["Pt", "1b", 0.5, 0.5, 0.1511]], "relaxed_in": "r²SCAN", "before_relaxation": {"source": "a calculated one from the Open Quantum Materials Database", "space_group": "P4mm", "cell": {"a": 3.353, "c": 10.64}, "sites": [["Hf", "1a", 0, 0, 0], ["Zr", "1a", 0, 0, 0.3095], ["Zr", "1b", 0.5, 0.5, 0.499], ["Zr", "1b", 0.5, 0.5, 0.8131], ["Pt", "1a", 0, 0, 0.6537], ["Pt", "1b", 0.5, 0.5, 0.1497]]}}, "values": {"formation_energy_eV_per_atom": -0.785, "energy_above_hull_meV_per_atom": 49, "cohesive_energy_eV_per_atom": 6.58, "band_gap_eV": 0.0, "states_at_fermi_level_per_eV_per_atom": 0.47, "unenhanced_sommerfeld_coefficient_mJ_per_K2_per_mol_of_atoms": 1.11, "density_g_per_cm3": 11.8, "volume_Å3_per_atom": 19.76, "magnetic_order": "none", "formation_energy_with_spin_orbit_eV_per_atom": -0.774, "band_gap_with_spin_orbit_eV": 0.0, "states_at_fermi_level_with_spin_orbit_per_eV_per_atom": 0.48, "dimensions_of_bonding": 3, "is_polar": true, "nearest_neighbours_Å": {"Hf–Pt": 2.86, "Zr–Pt": 2.88}, "neighbours": {"Hf": "4 Pt at 2.86 Å, 5 Zr (4 at 3.08 and 1 at 3.27 Å) and 4 Hf at 3.35 Å", "Zr1": "4 Pt at 2.91 Å, 8 Zr (4 at 3.10 and 4 at 3.35 Å) and 1 Hf at 3.27 Å", "Zr2": "4 Pt at 2.88 Å and 9 Zr (4 at 3.10, 1 at 3.31 and 4 at 3.35 Å)", "Zr3": "4 Pt at 2.90 Å, 4 Hf at 3.08 Å and 5 Zr (1 at 3.31 and 4 at 3.35 Å)", "Pt1": "8 Zr (4 at 2.88 and 4 at 2.90 Å) and 4 Pt at 3.35 Å", "Pt2": "4 Hf at 2.86 Å, 4 Zr at 2.91 Å and 4 Pt at 3.35 Å"}, "lowest_mixture_of_other_formulas": [{"formula": "Zr2Pt", "space_group": "I4/mcm", "share_of_atoms": 0.5, "formation_energy_eV_per_atom": -0.825, "structure_is_by_analogy": true}, {"formula": "HfZrPt", "space_group": "Pnma", "share_of_atoms": 0.5, "formation_energy_eV_per_atom": -0.842, "structure_is_by_analogy": true}], "energy_above_that_mixture_meV_per_atom": 49}, "notes_on_the_results": {"notes": ["No lower state came from starting with parallel spins."]}, "run_times": {"relaxation_and_ground_state": ["The learned potential PET-MAD, first guess at the structure, which DFT may not use (6 atoms): 10 s on 4 vCPUs (Intel Xeon).", "Our DFT code, r²SCAN single point, 5 runs (6 atoms): from 11 s (100 k-points, spin-polarised) to 19 s (726 k-points) on 4 vCPUs (AMD EPYC), summing to 75 s.", "Our DFT code, r²SCAN relaxation (6 atoms, 324 k-points, 5 steps): 25 s on 4 vCPUs (AMD EPYC).", "Our DFT code, r²SCAN relaxation (6 atoms, 726 k-points, 5 steps): 16 s on 16 vCPUs (AMD EPYC).", "Our DFT code, r²SCAN single point with band energies (6 atoms, 392 k-points, bands at 196 k-points): 27 s on 4 vCPUs (AMD EPYC).", "Our DFT code, r²SCAN single point with density of states (6 atoms, 144 k-points, 1,152-point k-mesh for the density of states): 21 s on 4 vCPUs (AMD EPYC).", "Our DFT code, r²SCAN+SOC single point with density of states (6 atoms, 144 k-points, 1,152-point k-mesh for the density of states): 18 s on 16 vCPUs (AMD EPYC).", "Together these used 20 vCPU-minutes."]}}